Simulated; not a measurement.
{"formula": "Sc6BiP4", "space_group": "Cmcm", "property": "optical response and colour of a metal", "method": {"name": "r²SCAN", "program": "dft", "known_error": "In our tests on 21 metals, its reflectance near 633 nm missed the measured one by 4 percentage points in the median, but by 19 to 28 in copper, TiN and AuAl₂, and in an earlier test by 38 in VN."}, "notes": ["The spectrum is that of independent particles, without local fields or spin–orbit coupling. The free electrons' damping isn't calculated, but taken as 0.1 eV. The transitions between bands are smeared by 0.1 eV, and their lifetimes, which would smooth peaks and dips, are left out.", "A reflectance is a flat surface's at normal incidence, and the colour is that of its mirror reflection in daylight. They and ε are means over polarisations. The film is free-standing and has that mean ε, and the sunlight is AM1.5G. The sphere is far smaller than the wavelength, and a value for a range is a mean over photon energy.", "The lowest plasmon is taken as the first energy at which ε₁ rises through zero with an ε₂ under 2, or under 5 if that zero is sharp. The strongest peak of energy loss can lie far higher. Over 8 eV ε₁ often grazes zero, so the plasmon can be many eV wide, and another zero could have counted. Its energy hasn't been tested against measurement."], "structure": {"cell": {"a": 3.842, "b": 12.404, "c": 19.187}, "sites": [["Sc", "4a", 0, 0, 0], ["Sc", "4c", 0, 0.1547, 0.25], ["Sc", "8f", 0, 0.272, 0.58], ["Sc", "8f", 0, 0.4656, 0.1583], ["Bi", "4c", 0, 0.837, 0.25], ["P", "8f", 0, 0.0954, 0.1229], ["P", "8f", 0, 0.3634, 0.043]], "relaxed_in": "r²SCAN", "starting_structure": "a guess, made by putting other elements into another crystal's structure, and relaxing or resizing it with learned potentials"}, "values": {"unscreened_plasma_energy_of_free_electrons_eV": 2.24, "least_unscreened_plasma_energy_over_polarisations_eV": 1.18, "polarisation_of_plasmon_and_onset": "along a", "lowest_plasmon_eV": 16.74, "interband_onset_eV": null, "reflectance_percent": {"450 nm": 42, "550 nm": 43, "633 nm": 42, "650 nm": 41}, "permittivity_at_633_nm": {"ε1": 12, "ε2": 13}, "interband_ε2": {"0.5 eV": 30, "0.75 eV": 15, "1 eV": 11, "1.25 eV": 9.2, "1.5 eV": 9.0, "2 eV": 14, "3 eV": 12, "5 eV": 8.9}, "colour_CIELAB": {"L*": 72, "a*": -2, "b*": 0, "C*": 2}, "sunlight_absorbed_by_an_opaque_piece_percent": 58, "daylight_through_a_10_nm_film_percent": 29, "width_of_hyperbolic_range_eV": 0.0, "absorption_of_a_small_sphere_in_water_um2_per_um3": {"400 to 700 nm": 13, "700 to 1350 nm": 6.7}, "mean_interband_ε2_from_800_to_2500_nm": 13}, "ground_state": {"method": "r²SCAN", "program": "dft", "energy_above_hull_meV_per_atom": 0, "magnetic_order": "none"}, "notes_on_the_results": {"notes": ["The free electrons' plasma energy is 2.24 eV (2.7 along a, 2.5 along b and 1.2 along c). The plasmon is given for light polarised along a, where the crystal conducts best. That polarisation's ε₁ first rises through zero at 0.93 eV, but with an ε₂ of 13 that is too damped to count as a plasmon. The lowest zero that is sharp, or has little loss, is the plasmon at 16.74 eV.", "Up to 8 eV, the mean ε₂ of the transitions between bands has a local peak of 15 at 2.4 eV. For light polarised along a, the ε₂ of the transitions between bands is already over 1 at 0.3 eV, the lowest energy that is looked at, so no onset is given. A clear window, in which it stays under 1 just above the plasmon, is looked for only where the plasmon lies under 5 eV.", "At 633 nm, depending on the polarisation, it reflects 38% along a, 41% along b and 46% along c, a contrast of 8 points.", "Between 0.5 and 5 eV, a small sphere of it in water absorbs with its most prominent peak at 1.12 eV, where its cross-section for each volume is 8.1 μm² per μm³ and ε is 0.26 + 7.9i for the polarisation that absorbs most. By 5 eV that cross-section has risen further, to 52. The sphere's plasmon needs ε₁ near −3.5 and a small ε₂.", "From 0.3 eV, the lowest energy that is looked at, to 1.11 eV, ε₁ is negative for one polarisation and positive for another, and that is the widest of several such stretches. But to count as hyperbolic it has to be larger in size than ε₂ in both, and no such range is 0.05 eV wide. Within that stretch it comes nearest at 0.75 eV, where ε is −3.4 + 15i along a, −14 + 19i along b and 12 + 16i along c."]}, "run_times": {"this_property": ["r²SCAN single point with independent-particle optics (22 atoms, 160 k-points, 294 bands, k·p interpolation between the k-points): 84 s on 16 vCPUs (AMD EPYC)."]}}